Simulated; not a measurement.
{"formula": "CrP2O8", "space_group": "C2/c", "property": "orbital make-up of the electronic states", "method": {"name": "r²SCAN, with Löwdin's projections of the states", "program": "our DFT code", "known_error": "In our tests on 61 crystals, our DFT code and VASP agreed within 0.05 eV on a centre and 1 point on a share nine times in ten, but another choice of orbitals often changes a share by 10 to 60% of itself, and typically moves a centre by 0.1 eV, or by 0.3 for an early metal's d and 0.7 for a metal's p."}, "notes": ["Our DFT code projects the states on free atoms' orbitals, made orthogonal by Löwdin's method, and our own script averages over energy, so counts and shares are approximate.", "A shell's centre is the mean energy of the middle 80% of its filled states, over all its element's atoms, and its marks are the means around their 10% and 90% points. Its count includes its share of the bonds, so a formally empty shell has one too.", "What a shell has below the lowest energy that is counted, as in the 2s bands of N, O and F, is left out, so its count can be short.", "Energies are from the valence-band top, and states are counted down to −12 eV. A shell may have gaps between its marks, so its centre is a mean and needn't be a level. Weight in a distant band can pull a mark far out, and the centre too.", "The shares of the highest filled and the lowest empty state are means over any states that are degenerate with them. Those within 0.3 eV can differ, since a flatter band nearby can outweigh that state.", "The rest of the states lies in shells that aren't named, such as most elements' outer s, or in no orbital, as between the atoms. Most metals' empty p shells aren't projected on, so their neighbours' counts and shares take in part of that weight.", "The remaining notes are on the crystal's structure and ground state.", "r²SCAN can choose the wrong magnetic order, or give one to a crystal that really has none."], "caution": "The crystal's structure or ground state is in some doubt; see the notes after the results.", "structure": {"cell": {"a": 8.979, "b": 4.853, "c": 13.502, "beta": 106.74}, "sites": [["Cr", "4a", 0, 0, 0], ["P", "8f", 0.1267, 0.4645, 0.3896], ["O", "8f", 0.0302, 0.2052, 0.39], ["O", "8f", 0.0868, 0.3114, 0.9551], ["O", "8f", 0.0854, 0.4318, 0.7707], ["O", "8f", 0.2028, 0.0998, 0.5876]], "relaxed_in": "r²SCAN", "starting_structure": "a calculated one from the Alexandria database"}, "values": {"filled_shells": {"Cr 3d": {"electrons_per_atom": 3.9, "centre_eV": -3.33, "lower_mark_eV": -7.2, "upper_mark_eV": -0.3}, "P 3p": {"electrons_per_atom": 1.0, "centre_eV": -5.86, "lower_mark_eV": -7.8, "upper_mark_eV": -2.5}, "O 2p": {"electrons_per_atom": 4.8, "centre_eV": -3.77, "lower_mark_eV": -7.7, "upper_mark_eV": -1.2}}, "shares_within_0.3_eV_of_the_valence_band_top_percent": {"O 2p": 48, "Cr 3d": 47, "P 3p": 1, "the rest": 4}, "shares_within_0.3_eV_of_the_conduction_band_bottom_percent": {"Cr 3d": 56, "O 2p": 39, "P 3p": 1, "the rest": 4}, "shares_of_the_highest_filled_state_percent": {"O 2p": 53, "Cr 3d": 43, "the rest": 3}, "shares_of_the_lowest_empty_state_percent": {"Cr 3d": 64, "O 2p": 31, "P 3p": 1, "the rest": 4}, "other_spins_edge_below_the_valence_band_top_eV": 0.73, "other_spins_edge_above_the_conduction_band_bottom_eV": 1.86, "top_and_bottom_have_opposite_spins": false}, "ground_state": {"method": "r²SCAN", "program": "our DFT code", "energy_above_hull_meV_per_atom": 139, "magnetic_order": "ferromagnetic", "kind_of_order_is_decided_in_this_method": false}, "notes_on_the_results": {"notes": ["The remaining notes are on the crystal's structure and ground state.", "The magnetic order is undecided, since the lowest states are too close to rank with confidence.", "Without a U, the gap in r²SCAN of a compound with moments on an open d shell can be several times too narrow."]}, "run_times": {"this_property": ["Our DFT code, r²SCAN single point with density of states (22 atoms, 7×7×7 k-mesh, 13×13×13 k-mesh for the density of states, spin-polarised): 2.9 min on 16 vCPUs (AMD EPYC)."]}}